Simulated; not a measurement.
{"formula": "LaY6Sc2", "space_group": "P-62m", "property": "plasma frequency and Fermi velocity", "method": {"name": "r²SCAN", "program": "The DFT code and BoltzTraP2 26.3.1", "known_error": "In our tests on 28 metals, its plasma frequencies missed the measured ones by 13% in the median and were mostly too high, most of all in the magnets Fe and FeSn, at 1.7 and 2.6 times the measured."}, "notes": ["BoltzTraP2 interpolated the bands from 196 irreducible k-points. The sums over the Fermi surface are at 300 K, without spin–orbit coupling. The plasma frequency is Drude's, unscreened. All electrons are taken to have one mean free path λ, which isn't calculated. Correlations that make electrons heavier are left out.", "These are the figures of the magnetic order that is given, and can change much with that order."], "caution": "The crystal's structure or ground state is in some doubt; see the notes after the results.", "structure": {"cell": {"a": 9.711, "c": 3.529}, "sites": [["La", "1a", 0, 0, 0], ["Y", "3f", 0.3655, 0, 0], ["Y", "3g", 0.6829, 0, 0.5], ["Sc", "2d", "1/3", "2/3", 0.5]], "relaxed_in": "r²SCAN", "starting_structure": "a calculated one from the Alexandria database"}, "values": {"plasma_frequency_eV": 2.0, "rms_fermi_velocity_1e5_m_per_s": 1.96, "resistivity_times_mean_free_path_1e-16_ohm_m2": 26.8, "lowest_plasma_frequency_eV": 1.31, "highest_plasma_frequency_eV": 2.93, "resistivity_times_mean_free_path_along_best_axis_1e-16_ohm_m2": 13.8, "resistivity_times_mean_free_path_along_worst_axis_1e-16_ohm_m2": 50.3, "spin_polarisation_of_current_percent": 20}, "ground_state": {"method": "r²SCAN", "program": "dft", "energy_above_hull_meV_per_atom": 82, "magnetic_order": "ferromagnetic"}, "notes_on_the_results": {"notes": ["The plasma frequency is 1.31 eV in the ab plane and 2.93 along c, with a root mean square of 2.00.", "The resistivity times λ is 50.3 × 10⁻¹⁶ Ω m² in the ab plane and 13.8 along c, with a harmonic mean of 26.8.", "The mean plasma frequency is 1.55 eV for the majority spin and 1.27 eV for the minority spin, which add in squares. In these sums the two spins have 0.57 and 0.72 states per eV and atom, with root-mean-square velocities of 2.28 and 1.66 × 10⁵ m/s. With one relaxation time, the current's spin polarisation is 20%, in favour of the majority spin.", "The remaining notes are on the crystal's structure and ground state.", "DFT often gives a metal weak moments that the real one lacks, so this one's may not be real."]}, "run_times": {"this_property": ["r²SCAN single point with band energies, 5 runs (9 atoms, 350 k-points, spin-polarised): from 25 s (bands at 35 k-points) to 59 s (bands at 320 k-points) on 16 vCPUs (AMD EPYC), summing to 3.5 min.", "BoltzTraP2, band interpolation and Boltzmann transport, 3 runs (9 atoms): from 7 s (20 bands, 35 irreducible k-points) to 8 s (21 bands, 196 irreducible k-points) on 4 vCPUs (AMD EPYC), summing to 22 s.", "Together these used 57 vCPU-minutes."]}}